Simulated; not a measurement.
{"formula": "BaNi2P4", "space_group": "I4/mmm", "property": "core-level shift in X-ray photoemission", "of": {"line": "P 2p", "reference": "CoP, in space group 62"}, "method": {"name": "r²SCAN without spin–orbit coupling, with a core electron lifted to the Fermi level on one atom in a supercell of 28 atoms, and the valence electrons relaxed (ΔSCF). Our own script subtracts the reference crystal's result", "program": "VASP 6.6.1", "known_error": "In our tests on 43 lines of metals it missed the measured shifts by 0.3 eV on average, and Pd's and Pt's in intermetallics were about 0.6 too high."}, "notes": ["A positive shift is a higher binding energy than the reference's. The initial-state part is from the level's depth in the ground state, and the screening part is positive where the hole is screened less well than in the reference. Satellites, vibrations and surfaces are left out.", "The level's depth is from the crystal's own cell, and the screening part from two runs of the supercell with the same settings, with the hole and without. There the hole's atom is a species of its own, and the others may have softer PAW files.", "The reference was calculated at its measured structure."], "structure": {"cell": {"a": 6.538, "c": 5.744}, "sites": [["Ba", "2a", 0, 0, 0], ["Ni", "4d", 0, 0.5, 0.25], ["P", "8j", 0.257, 0.5, 0]], "relaxed_in": "r²SCAN", "starting_structure": "a calculated one from the Materials Project"}, "values": {"binding_energy_from_the_fermi_level_eV": 128.91, "binding_energy_shift_eV": -0.59, "initial_state_part_eV": -0.69, "screening_part_eV": 0.1, "counted_from": "the Fermi level", "reference_counted_from": "the Fermi level"}, "ground_state": {"method": "r²SCAN", "program": "our DFT code", "energy_above_hull_meV_per_atom": 0, "magnetic_order": "none"}, "run_times": {"this_property": ["VASP, r²SCAN ground state with its core levels, 2 runs: 1.7 min (7 atoms, 9×9×9 k-mesh) and 2.0 min (8 atoms, 924 k-points) on 16 vCPUs (AMD EPYC).", "VASP, r²SCAN ΔSCF core-level binding energy from a ground state and a core-hole run, 2 runs: 8.2 min (28 atoms, 75 k-points) and 20 min (64 atoms, 3×3×3 k-mesh) on 16 vCPUs.", "Together these used 8.5 vCPU-hours.", "Its runs, timed or not, include those on its reference."]}}